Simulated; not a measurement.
{"material": "amorphous Hf₇₄Sr₂₆ oxide", "nominal_atomic_percent": {"Hf": 27.01, "O": 63.5, "Sr": 9.49}, "how_its_cells_were_made": "The learned potential PET-MAD-S 1.6 cooled 6 melts of about 100 atoms (starting temperature 4300 to 4500 K) at 94 to 99 K/ps, with its pressure corrected to DFT's, to 45% of their starting temperature, and then to 300 K in a few ps. VASP, in r²SCAN+rVV10 without spin, then relaxed each glass's atoms and volume at 0 K. Springs kept the hot anions from pairing. So fast a quench leaves more disorder than a real glass has, and the composition may really crystallise or unmix.", "cell": "Number 4 of 6. One cell's values scatter about the glass's.", "atoms_in_the_cell": {"Hf": 27, "O": 64, "Sr": 10}, "structure": {"method": "A learned potential's quench, last relaxed in r²SCAN+rVV10 by our DFT code.", "cubic_cell_side_angstrom": 11.08, "positions_angstrom": {"Hf": [[2.25, 9.43, 9.41], [7.17, 10.72, 8.09], [0.56, 10.32, 4.56], [6.37, 5.1, 3.84], [2.85, 7.99, 6.02], [1.8, 5.25, 8.42], [5.36, 10.05, 3.69], [6.1, 2.34, 2.09], [2.49, 5.14, 3.31], [1.54, 1.58, 9.51], [6.4, 1.78, 5.59], [0.46, 3.18, 0.87], [9.91, 9.52, 9.77], [1.65, 2.39, 5.86], [6.09, 7.98, 6.43], [8.05, 4.9, 6.82], [9.95, 1.36, 7.09], [2.21, 8.73, 2.26], [9.72, 4.12, 9.33], [9.45, 2.02, 3.3], [8.75, 1.35, 10.77], [3.92, 0.15, 6.97], [7.43, 7.48, 9.98], [8.65, 10.24, 4.95], [10.16, 5.26, 3.89], [0.46, 10.87, 1.01], [4.52, 6.72, 9.05]], "O": [[9.49, 5.73, 5.77], [7.01, 0.54, 9.96], [8.16, 9.06, 8.9], [6.67, 8.59, 0.31], [9.27, 0.3, 8.79], [8.0, 2.09, 1.56], [7.06, 6.54, 2.78], [4.68, 8.65, 5.07], [2.37, 9.73, 0.39], [0.75, 1.63, 7.66], [7.24, 9.57, 3.64], [5.48, 9.73, 7.49], [10.41, 1.54, 1.45], [5.23, 0.54, 2.44], [1.83, 8.67, 4.35], [2.6, 6.42, 9.91], [9.3, 7.69, 10.72], [4.2, 9.16, 2.33], [8.28, 4.07, 3.78], [7.8, 9.06, 6.36], [2.55, 6.78, 1.94], [7.75, 1.23, 4.16], [10.43, 10.65, 6.24], [0.28, 8.86, 1.52], [8.28, 5.53, 8.69], [8.02, 0.66, 6.49], [2.54, 3.32, 4.31], [6.68, 6.06, 5.71], [3.48, 2.08, 6.8], [4.04, 8.6, 9.68], [1.55, 10.8, 2.77], [5.61, 2.96, 4.1], [2.08, 0.39, 5.37], [10.06, 8.84, 4.56], [10.72, 3.6, 2.79], [4.28, 6.93, 6.97], [5.83, 6.09, 10.51], [5.83, 4.35, 1.91], [6.36, 7.31, 8.27], [10.99, 5.56, 8.8], [3.1, 0.29, 9.04], [10.62, 2.15, 5.2], [0.97, 5.79, 4.29], [10.03, 0.07, 3.52], [9.5, 10.52, 0.37], [1.72, 1.48, 0.53], [9.86, 6.31, 2.35], [10.34, 4.6, 0.16], [5.0, 2.24, 0.43], [0.59, 10.84, 9.97], [8.08, 3.2, 10.22], [10.55, 2.27, 10.05], [5.75, 1.11, 7.55], [4.09, 4.73, 8.64], [2.64, 9.5, 7.25], [2.14, 3.97, 1.69], [9.25, 3.28, 7.49], [1.8, 4.1, 6.83], [4.31, 5.65, 4.0], [0.43, 8.48, 9.12], [1.65, 6.84, 7.03], [5.02, 0.31, 5.17], [1.74, 3.57, 9.9], [6.59, 3.5, 6.65]], "Sr": [[5.92, 2.85, 9.15], [4.99, 10.52, 0.08], [3.01, 1.6, 2.72], [8.16, 4.9, 1.18], [8.85, 8.47, 2.08], [0.43, 6.74, 0.15], [5.14, 7.1, 1.53], [10.43, 7.62, 6.86], [3.83, 4.34, 0.06], [4.22, 4.4, 6.23]]}}, "density": {"method": "The volume that VASP's r²SCAN+rVV10 gave after the learned potential's quench.", "known_error": "It was 4% from the measured density (root mean square) in 45 oxide glasses and dense films.", "g_per_cm3": 8.2}, "thermal_conductivity": {"method": "Calculated by the harmonic theory of Allen and Feldman, in r²SCAN+rVV10 without spin, by our plane-wave PAW DFT code. That relaxed the cell's atoms again at its volume, to 0.003 eV/Å, and found its force constants by perturbation theory, at 500 eV and Γ. They were interpolated to 4×4×4 wavevectors, with the long-ranged forces of the Born charges. A mode's diffusivity sums its couplings to the others by the heat flux, and we gave that sum's delta function a Gaussian's standard deviation of 1 meV, which is four spacings of the lower half of the modes. The modes have Bose–Einstein statistics, and the structure is frozen at every temperature. Anharmonicity, the long free paths of sound waves, any electrons' heat and a film's interfaces are left out.", "known_error": "It usually reads low, and it failed its check on films. For about 55 bulk oxide glasses at room temperature, it gave a median 0.8 of the measured value, and 0.65 to 1.1 for eight in ten. About a quarter of those were measured as diffusivities, which we multiplied by our own heat capacities. For 19 oxide and nitride films the median was 0.8 too, but that range was 0.5 to 1.6, and it predicted the changes between one laboratory's films no better than assuming none. In–Zn and In–Ga–Zn oxides read 0.45 to 0.75, and no oxide of Hf or Zr could be checked. Other temperatures are nearly unchecked, and the cold values can be much lower still, as Si₃N₄'s was at 100 K.", "at_300_k_w_per_m_k": 0.762, "along_x_y_and_z_at_300_k_w_per_m_k": [0.767, 0.757, 0.762], "by_temperature_w_per_m_k": {"100 K": 0.408, "150 K": 0.544, "200 K": 0.643, "250 K": 0.713, "300 K": 0.762, "400 K": 0.822, "500 K": 0.855, "600 K": 0.875}}, "dielectric_response": {"method": "Perturbation theory in r²SCAN+rVV10 by our DFT code, on a shifted 2×2×2 mesh, with the ions' part from the harmonic modes at Γ. One soft mode can dominate that part in a cell.", "known_error": "These weren't themselves checked against measurements. In 356 oxide cells both constants were a median 2% above those of a method in VASP, whose static constant erred by about 25% against measured oxides. That one was 1.6 to 1.8 times too high for five of nine films with much La or Zr, and only 0.4 to 0.6 of the four highest measured constants, those of Nb₂O₅, SrTa₂O₆, LaLuO₃ and a bismuth borate.", "electronic_dielectric_constant": 4.03, "static_dielectric_constant": 18.3, "mean_born_charges_e": {"Hf": 4.78, "O": -2.43, "Sr": 2.61}}, "run_times": ["r²SCAN+rVV10 relaxation, perturbation theory with a field and Allen–Feldman sums in our DFT code (101 atoms): 838 s on 16 vCPUs (AMD EPYC)."]}